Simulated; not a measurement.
{"formula": "Ti6PtZn5", "space_group": "Cmmm", "property": "orbital make-up of the electronic states", "method": {"name": "r²SCAN, with Löwdin's projections of the states", "program": "our DFT code", "known_error": "In our tests on 61 crystals, our DFT code and VASP agreed within 0.05 eV on a centre and 1 point on a share nine times in ten, but another choice of orbitals often changes a share by 10 to 60% of itself, and typically moves a centre by 0.1 eV, or by 0.3 for an early metal's d and 0.7 for a metal's p."}, "notes": ["Our DFT code projects the states on free atoms' orbitals, made orthogonal by Löwdin's method, and our own script averages over energy, so counts and shares are approximate.", "A shell's centre is the mean energy of the middle 80% of its filled states, over all its element's atoms, and its marks are the means around their 10% and 90% points. Its count includes its share of the bonds, so a formally empty shell has one too.", "In our tests against measurement (in arXiv:1505.05245 and arXiv:2007.11150), r²SCAN put the d states of Zn and Cd 1.6 to 3.2 eV too high.", "Energies are from the Fermi level, and states are counted down to −12 eV, or −17 for Ti 3d and Zn 3d. A shell may have gaps between its marks, so its centre is a mean and needn't be a level. Weight in a distant band can pull a mark far out, and the centre too.", "Densities of states are of both spins, and are converged to about 5%, except beside narrow peaks and in dips. Those at the Fermi level are averaged over about 0.1 eV, so beside a steep edge they take in its tail.", "The rest of the states lies in shells that aren't named, such as most elements' outer s, or in no orbital, as between the atoms. Most metals' empty p shells aren't projected on, so their neighbours' counts and shares take in part of that weight.", "These states are calculated without spin–orbit coupling, which would split Pt 5d.", "The remaining notes are on the crystal's structure and ground state.", "r²SCAN can give a metal moments that are too large, or that the real one lacks, and can choose the wrong order."], "values": {"filled_shells": {"Ti 3d": {"electrons_per_atom": 3.1, "centre_eV": -1.52, "lower_mark_eV": -4.5, "upper_mark_eV": -0.3}, "Pt 5d": {"electrons_per_atom": 9.0, "centre_eV": -3.98, "lower_mark_eV": -5.1, "upper_mark_eV": -2.3}, "Zn 3d": {"electrons_per_atom": 9.9, "centre_eV": -7.22, "lower_mark_eV": -7.5, "upper_mark_eV": -6.9}}, "states_at_the_fermi_level_per_eV_per_atom": 0.55, "mean_states_per_eV_per_atom_in_ranges_from_the_fermi_level": {"−1.5 to 0 eV": 0.84, "−0.3 to 0 eV": 0.65, "0 to 0.3 eV": 0.51, "0 to 1.5 eV": 0.72}, "shares_at_the_fermi_level_percent": {"Ti 3d": 77, "Pt 5d": 4, "Zn 3d": 1, "the rest": 18}, "states_at_the_fermi_level_per_eV_per_atom_of_its_element": {"Ti 3d": 0.86, "Pt 5d": 0.24, "Zn 3d": 0.016}}, "structure": {"cell": {"a": 3.963, "b": 12.016, "c": 7.753}, "sites": [["Ti", "4k", 0, 0, 0.2462], ["Ti", "8n", 0, 0.3331, 0.2498], ["Pt", "2b", 0.5, 0, 0], ["Zn", "2c", 0.5, 0, 0.5], ["Zn", "4i", 0, 0.1639, 0], ["Zn", "4j", 0, 0.1656, 0.5]], "relaxed_in": "r²SCAN", "starting_structure": "a calculated one from the Alexandria database"}, "ground_state": {"method": "r²SCAN", "program": "our DFT code", "energy_above_hull_meV_per_atom": 35, "magnetic_order": "antiferromagnetic"}, "notes_on_the_results": {"notes": ["Within 1.5 eV of the Fermi level the density of states, per eV and atom and averaged over about 0.1 eV, is highest (1.05) at −0.70 eV. It stays above half of that from −1.93 to +0.08 eV, which reaches beyond those 1.5 eV. Within 1.5 eV of the Fermi level it is lowest (0.50) at +0.30 eV."]}, "run_times": {"this_property": ["Our DFT code, r²SCAN single point with density of states (12 atoms, 500 k-points, 2,916-point k-mesh for the density of states, spin-polarised): 2.1 min on 16 vCPUs (AMD EPYC)."]}}